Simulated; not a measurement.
{"step": "SiH2Cl2* → SiH2Cl* + Cl*", "covered_by": "O*, 12 in the cell, or 12.3 a nm²", "face": "CsCl-type RuSi(110)", "about": "Part of a network of reactions for the thermal atomic layer deposition of RuSi on itself. The slab was cut from the crystal at rev-vdW-DF2's lattice (a = 2.931 Å), and is 6.3 Å thick, with its lowest 50% of atoms held and Ru and Si outermost. In rev-vdW-DF2 it had the lowest surface energy of 8 endings of 5 low-index faces that aren't polar, each in its smallest cell, at chemical potentials midway between those of the film's equilibria with its two neighbouring solids. In rev-vdW-DF2's tests of this slab with Cl, CO and an adatom, a finer k-mesh than the energies' moved an energy of adsorption by up to 0.03 eV (1.5%), a wider cell (where the site was the same) by 0.02 eV (1.1%), and more held layers by 0.04 eV (2.2%), where the percentages are of those energies' mean size. The film is taken to be this form of the crystal, though it may grow in another, or be amorphous.", "method": "Plane-wave PAW DFT in our DFT code. rev-vdW-DF2 made the structures and vibrations, from starts that learned potentials proposed, and r²SCAN+rVV10, optB88-vdW and RPBE are single points on those structures. optB88-vdW is close kin to rev-vdW-DF2, so their agreement shows little. RPBE has no dispersion, so it binds large fragments too weakly, to the slab and to each other. A star marks what is adsorbed. Energies are electronic, with no zero-point energy unless they say so. PET-MAD ran with D3 dispersion. The slab is Ru32Si32, with its lowest 32 atoms held, in a cell of 0.97 nm² by 22.5 Å, with a dipole correction. Its k-mesh is 2×2 shifted for structures and 3×3 for energies, which are extrapolated from a Gaussian smearing of 0.2 eV. Each energy had a search for lower electronic states. rev-vdW-DF2's also tested for a magnet, and the other methods have spin only where it found one. In a bond or a structure the slab's atoms are marked (s) and the layer's (l), and z is from the slab's highest atom under the layer alone. Atoms count as bonded within 1.22 times the sum of their covalent radii plus 0.1 Å, and hollows of different stacking aren't told apart. Wavenumbers are with the slab held still, so by the reduced mass the stretch of a bond to one of its atoms is too low, by up to about half where that atom is much the lighter. The layer is held still too, so the stretch of a heavy atom's bond to one of its light atoms can be several times too low. The layer's copies are spectators, and whatever the equation names is added to them. Every structure has that same count, which stay whole on the slab but are arranged anew, and its energy is taken against the layer alone, as its own search arranged it, which needn't be the lowest way. What is added can squeeze the spectators into the rest of a small cell, which can cost more than on a wide face at this coverage. Only a metal atom that is added, bare or in a complex, may bond to spectators, and not if one of its ligands is their like. Any other bond to one counts as another species, and so as another step. Whether such a layer would form, or last at a process's temperature, isn't tested here. Each reactant and product is at its lowest found, in a cell of its own with the whole layer. But SiH2Cl2* was sought by landing the free molecule, so a lower form may lie behind a barrier. A path may pass through such a form, and the values still count from the given one.", "the_layer_alone_in_rev-vdW-DF2": {"copies_by_their_bonds": {"O to 2 Si": 6, "O to 2 Ru and 1 Si": 4, "O to 1 Ru and 2 Si": 2}, "it_rebuilds_the_face": "It moves atoms of the slab by up to about 1.5 Å."}, "search": "The learned potential PET-MAD began 36 scans and 80 guesses with the bonds half made, tried tops in 144 further arrangements of the spectators, and refined the lowest. DFT tried 2 of its lowest paths, and a lower one may exist. Moves between sites, of the spectators too, are taken to be faster than the step.", "known_errors": ["Against 15 barriers of small molecules on Ru, Rh, Ir and NiAl, derived from measurements (three are those of functionals that match molecular beams, one of them RPBE), the mean absolute error was 0.41 eV (46% of the mean size) in rev-vdW-DF2, 0.50 (55%) in r²SCAN+rVV10, 0.35 (39%) in optB88-vdW and 0.16 (18%) in RPBE. On average rev-vdW-DF2 put the 7 from the gas 0.56 eV (77%) too low, the 5 splittings on the surface 0.29 eV (31%) too low and the 3 recombinations 0.28 eV (22%) too high. In rev-vdW-DF2, 29 differences between them of over 0.2 eV (0.87 on average) were 58% off, and 86% had the right sign. So rev-vdW-DF2 missed our pass mark (0.2 eV and 25%, with differences under 50% off and 85% right in sign). RPBE met it. Trends between faces are barely tested. No measured case had a halogen, a precursor or a large ligand, or was on Mo or a silicide.", "That check is of clean faces. Among spectators only two values were checked, water's binding among O on Ru and CO's barrier to burning among O on Rh (with 0.44 of a layer, against the measured 0.5), and the mean absolute error was 0.18 eV (20% of the mean size) in rev-vdW-DF2, 0.33 (37%) in r²SCAN+rVV10, 0.18 (21%) in optB88-vdW and 0.27 (30%) in RPBE. These are too few for a pass.", "A lower arrangement may exist. A fragment that is no step's reactant has seldom had such a start.", "Of 161 random states and tops on covered faces, a search twice as long from another seed found one lower by over 0.1 eV for 29 (18%), by 1.12 eV at most, and only a higher one for 25. It found one for 1 of the 2 that had none.", "In 14 random cases with no spin in the narrower cells, VASP's r²SCAN+rVV10 gave the saddles' heights over their two ends within 0.008 eV of this program's on average (1.0% of their mean size), and 0.04 eV at worst."], "outcome": "On the lowest proposed path DFT couldn't converge this step's saddle, so the barrier is only an estimate, which may be too high or too low. The top is no stationary point: DFT relaxed it with its reacting coordinates held where PET-MAD's path was highest, and with springs on any other bond within the adsorbate that was about to part. ", "top_above_the_reactants_eV": {"clean": {"rev-vdW-DF2": 0.94, "r²SCAN+rVV10": 1.03, "optB88-vdW": 0.88, "RPBE": 1.0}}, "top_above_the_free_molecule_eV": {"clean": {"rev-vdW-DF2": -0.75, "r²SCAN+rVV10": -0.86, "optB88-vdW": -0.64, "RPBE": 0.22}}, "top_above_the_products_eV": {"clean": {"rev-vdW-DF2": 0.65, "r²SCAN+rVV10": 0.65, "optB88-vdW": 0.64, "RPBE": 0.62}}, "reaction_energy_eV": {"covered": {"rev-vdW-DF2": 0.03, "r²SCAN+rVV10": -0.25, "optB88-vdW": 0.16, "RPBE": 0.5, "range": "0.75 eV, 319% of their mean size (0.41 eV without RPBE)", "signs": "differ"}, "clean": {"rev-vdW-DF2": 0.29, "r²SCAN+rVV10": 0.38, "optB88-vdW": 0.24, "RPBE": 0.38}}, "in_rev-vdW-DF2": {"apart": {"SiH2Cl2*": "it lies clear of the slab", "Cl*": "Cl to 1 Si", "SiH2Cl*": "Si to 1 Ru and 1 Si"}, "at_the_top": {"bonds_to_the_slab_Å": {"Cl1–Si(s)": [2.06], "H3–Ru(s)": [1.88]}, "own_bonds_Å": {"Si2–H3": 1.6, "Si2–H4": 1.5, "Si2–Cl5": 2.07}, "bader_charge_e": -0.63, "bader_charges_e": {"Cl1": -0.72, "Si2": 1.83, "H3": -0.46, "H4": -0.59, "Cl5": -0.7}, "work_function_eV": {"the_layer_alone": 5.86, "with_it": 5.65}, "wavenumbers_cm-1": "32 50 84 90 95 103 157 340 388 450 555 733 936 1531 2081", "to_the_nearest_spectators_Å": ["H3–O(l) 2.42", "H3–O(l) 2.67", "Cl1–O(l) 2.98"], "structure_Å": "Cl1 0.00 0.00 2.05; Si2 -1.92 -3.70 1.82; H3 -1.60 -3.20 0.34; H4 -2.70 -4.98 1.78; Cl5 -3.27 -2.35 2.63; Si(s) 0.27 0.73 0.13; Ru(s) -1.16 -3.79 -1.39; O(l) 0.67 -3.00 -0.50; O(l) -2.49 -0.80 -0.44; O(l) 1.41 1.99 0.34"}}, "notes": ["SiH2Cl2* is bound differently on the clean face (Si to 2 Ru; H to 1 Ru (×2)), so the two faces' values are of unlike states.", "The two faces' tops are bound in unlike ways, so their difference includes a change of path.", "In RPBE the reactant lies above the free molecule at this structure, so barriers and rates from that state mean little there."], "doubts": ["Some of these results are doubtful; see the notes after them."], "notes_on_the_results": {"doubts": ["SiH2Cl2*, with the layer, moves an atom of the slab by about 1.54 Å, so it doesn't simply lie on the face as that was cut.", "On PET-MAD 38 of 112 starts of SiH2Cl2* broke up, so it may split where it reaches the slab, as most of those starts put it in a ready hole in the layer. Its state is only the lowest that stayed whole.", "In rev-vdW-DF2 1 of 2 starts of SiH2Cl2* on the clean face didn't stay as they were. The lowest of those became SiHCl2* + H*, 0.47 eV above the given state, which may be short-lived.", "On PET-MAD 55 of 112 starts of SiH2Cl2* on the clean face broke up, so it may split as it lands. Its state is only the lowest that stayed whole.", "Cl*, with the layer, moves an atom of the slab by about 1.94 Å, so it doesn't simply lie on the face as that was cut.", "In rev-vdW-DF2 2 of 3 starts of Cl* didn't stay as they were. The lowest of those moved an atom of the surface by 2.2 Å, 0.08 eV above the given state.", "The top, with the layer, moves an atom of the slab by about 1.61 Å, so it doesn't simply lie on the face as that was cut."]}, "run_times": ["a search for a fragment's layers with the learned potential PET-MAD (84 atoms): 2,364 s on 16 vCPUs (AMD EPYC).", "anneals by molecular dynamics, and relaxations with a learned potential, and not DFT (76 atoms): 105 s on one shared H100.", "relaxations with a learned potential, and not DFT (76 atoms): 3 s on one shared H100.", "rev-vdW-DF2 relaxation of a slab in our DFT code, 4 runs (76 atoms): 79 to 119 s each on 16 vCPUs (AMD EPYC, Intel Xeon).", "rev-vdW-DF2 single point on a slab in our DFT code, with a search for lower electronic states, 3 runs (76 to 81 atoms): 40 to 358 s each on 16 vCPUs (AMD EPYC, Intel Xeon).", "a search for a fragment's poses with the learned potential PET-MAD (69 atoms): 627 s on 16 vCPUs (AMD EPYC).", "a search for a step's saddles with the learned potential PET-MAD, 2 runs (69 to 81 atoms): 557 to 2,938 s each on 16 vCPUs (AMD EPYC, Intel Xeon).", "a search for a fragment's poses among spectators with the learned potential PET-MAD (81 atoms): 565 s on 16 vCPUs (AMD EPYC).", "rev-vdW-DF2 search for a saddle and its ends in our DFT code, with the learned potential PET-MAD choosing the steps (81 atoms): 1,083 s on 16 vCPUs (AMD EPYC).", "r²SCAN+rVV10 single point on a slab in our DFT code, with a search for lower electronic states, 2 runs (76 to 81 atoms): 102 to 122 s each on 16 vCPUs (AMD EPYC).", "optB88-vdW single point on a slab in our DFT code, with a search for lower electronic states, 2 runs (76 to 81 atoms): 51 to 55 s each on 16 vCPUs (AMD EPYC, Intel Xeon).", "RPBE single point on a slab in our DFT code, with a search for lower electronic states, 2 runs (76 to 81 atoms): 23 to 35 s each on 16 vCPUs (AMD EPYC).", "rev-vdW-DF2 force constants of an adsorbate by finite differences in our DFT code (81 atoms): 1,140 s on 16 vCPUs (Intel Xeon)."]}